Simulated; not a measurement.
{"formula": "Ba12IrPd6", "space_group": "R-3", "property": "relaxed structure and formation energy", "method": {"name": "r²SCAN", "program": "dft", "known_error": "On alloys and other crystals with few anions or none in our tests, it missed measured formation enthalpies by 0.05 eV per atom and volumes by 1.5% on average. Its competing phases and elements may have used any of our builds. Put on one zero, their energies agreed within 0.13 meV per atom in nine of ten, but about one magnetic run in fifty ended in another state."}, "notes": ["A learned potential took the relaxation's first steps, and DFT finished it. No distortion of lower symmetry was looked for, except any that an order of spins or orbitals brings, so the crystal may be unstable against one.", "The values with spin–orbit coupling rest on a further run, with no atom moved. All the others leave it out.", "The hull is built from a list of measured and predicted phases of these elements, in the same method. Most of those were relaxed by a learned potential and then loosely by DFT, which in a few left the potential's cell as it was.", "In our tests the cohesive energies of 22 transition metals missed by 0.4 eV per atom on average, and a compound carries its elements' errors in proportion.", "The states at the Fermi level are averaged over about 0.1 eV.", "A label such as Ba1 counts that element's sites, in the structure's order.", "The formation energy is relative to bcc Ba, fcc Ir and fcc Pd (ferromagnetic in r²SCAN, unlike the real metal; the moments lower that metal by about 10 meV per Pd atom).", "Our list of phases has no other structure of this formula, so none was compared."], "structure": {"cell": {"a": 14.084, "c": 13.32}, "sites": [["Ba", "18f", 0.0229, 0.2154, 0.3938], ["Ba", "18f", 0.0361, 0.197, 0.8816], ["Ir", "3a", 0, 0, 0], ["Pd", "18f", 0.043, 0.2631, 0.6456]], "relaxed_in": "r²SCAN", "before_relaxation": {"source": "a calculated one from the Alexandria database", "space_group": "R-3", "cell": {"a": 14.256, "c": 13.438}, "sites": [["Ba", "18f", 0.0236, 0.2145, 0.3929], ["Ba", "18f", 0.0361, 0.1969, 0.8804], ["Ir", "3a", 0, 0, 0], ["Pd", "18f", 0.0423, 0.2634, 0.6438]]}}, "values": {"formation_energy_eV_per_atom": -0.408, "energy_above_hull_meV_per_atom": 45, "cohesive_energy_eV_per_atom": 3.36, "band_gap_eV": 0.0, "states_at_fermi_level_per_eV_per_atom": 0.71, "unenhanced_sommerfeld_coefficient_mJ_per_K2_per_mol_of_atoms": 1.67, "density_g_per_cm3": 5.4, "volume_Å3_per_atom": 40.14, "magnetic_order": "none", "formation_energy_with_spin_orbit_eV_per_atom": -0.398, "band_gap_with_spin_orbit_eV": 0.0, "states_at_fermi_level_with_spin_orbit_per_eV_per_atom": 0.71, "dimensions_of_bonding": 3, "is_polar": false, "nearest_neighbours_Å": {"Ba–Ir": 3.01, "Ba–Pd": 3.1}, "neighbours": {"Ba1": "4 Pd at 3.10 to 3.40 Å", "Ba2": "1 Ir at 3.01 Å and 3 Pd (1 at 3.25, 1 at 3.27 and 1 at 3.78 Å)", "Ir": "6 Ba at 3.01 Å [octahedron, angles 85 to 95°]", "Pd": "7 Ba at 3.10 to 3.78 Å"}, "shortest_distances_of_other_pairs_Å": {"Ba–Ba": 3.98}, "lowest_mixture_of_other_formulas": [{"formula": "Ba2Pd", "space_group": "R3m", "share_of_atoms": 0.767, "formation_energy_eV_per_atom": -0.452, "structure_is_from": "OQMD"}, {"formula": "BaPd", "space_group": "P6_3/mmc", "share_of_atoms": 0.12, "formation_energy_eV_per_atom": -0.589, "structure_is_from": "the Materials Project"}, {"formula": "Ba8Ir7", "space_group": "P-6m2", "share_of_atoms": 0.113, "formation_energy_eV_per_atom": -0.312, "structure_is_from": "our own calculations"}], "energy_above_that_mixture_meV_per_atom": 45}, "notes_on_the_results": {"notes": ["No lower state came from starting with parallel or opposed spins."]}, "run_times": {"relaxation_and_ground_state": ["The learned potential PET-MAD, first guess at the structure, which DFT may not use (19 atoms): 14 s on 4 vCPUs (AMD EPYC).", "r²SCAN single point, 10 runs: from 8 s (19 atoms, 54 k-points, light settings) to 68 s (19 atoms, 54 k-points, spin-polarised, light settings) on 16 vCPUs, summing to 5.5 min.", "r²SCAN relaxation, 2 runs (19 atoms): 26 s (128 k-points, 2 steps) and 30 s (4×4×4 k-mesh, 5 steps) on 16 vCPUs (Intel Xeon).", "r²SCAN single point with band energies (19 atoms, 81 k-points, bands at 84 k-points): 76 s on 16 vCPUs (Intel Xeon).", "r²SCAN single point with density of states (19 atoms, 28 k-points, 224-point k-mesh for the density of states): 22 s on 16 vCPUs (Intel Xeon).", "r²SCAN+SOC single point with density of states (19 atoms, 28 k-points, 224-point k-mesh for the density of states): 68 s on 16 vCPUs (Intel Xeon).", "Together these used 2.5 vCPU-hours."]}}